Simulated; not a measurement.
{"formula": "Ca5Ag4Sn", "space_group": "P4/mmm", "property": "Mössbauer parameters", "of": {"nucleus": "119Sn"}, "method": {"name": "r²SCAN", "program": "dft", "known_error": "In our tests its isomer shifts missed 27 measured ones by 0.12 mm/s on average, and its splittings were typically a quarter off, and too large for tin(II)."}, "notes": ["The parameters are for atoms at rest. Velocities are for the γ ray of 23.87 keV. The splitting has the sign of eQVzz, for the excited level's tabulated quadrupole moment Q of −132 mb (Stone, IAEA, INDC(NDS)-0833, 2021).", "The isomer shift is against CaSnO₃ or SnO₂, from the density at the nucleus by a straight line that is fitted to the measured shifts of 27 sites. How well it ranks similar crystals hasn't been tested.", "Spin–orbit coupling is left out, which can move the gradients at and beside Sn. In our tests it moved some heavy elements' by next to nothing, and Bi's in Bi₂Se₃ by over half."], "values": {"sites": {"Sn": {"isomer_shift_mm_per_s": 2.2, "quadrupole_splitting_mm_per_s": 1.31, "Vzz_1e21_V_per_m2": -15.8, "asymmetry": 0, "Vzz_axis": "along c"}}}, "structure": {"cell": {"a": 3.696, "c": 18.769}, "sites": [["Ca", "1a", 0, 0, 0], ["Ca", "2g", 0, 0, 0.195], ["Ca", "2g", 0, 0, 0.3916], ["Ag", "2h", 0.5, 0.5, 0.0966], ["Ag", "2h", 0.5, 0.5, 0.2916], ["Sn", "1d", 0.5, 0.5, 0.5]], "relaxed_in": "r²SCAN", "starting_structure": "a calculated one from the Alexandria database"}, "ground_state": {"method": "r²SCAN", "program": "dft", "energy_above_hull_meV_per_atom": 65, "magnetic_order": "none"}, "notes_on_the_results": {"notes": ["At Sn, a coarser mesh of k-points changes the quadrupole splitting by 0.10 mm/s.", "By Löwdin's projections, Sn's valence shell holds 1.52 s and 3.14 p electrons, of which the p orbital along the axis of Vzz holds 1.24 electrons, and the two across it 0.95 each on average. These counts move charge from anions to cations, so they compare only between sites with like neighbours, and to about 0.03 electron. In our tests such counts followed large changes of a gradient, but not always those of about 10%. In a few test crystals an s electron was worth about +3.6 mm/s of shift, and a p electron −0.4."]}, "run_times": {"this_property": ["r²SCAN single point with electric field gradients, 2 runs (10 atoms): 11 s (864 k-points) and 17 s (1,452 k-points) on 16 vCPUs (AMD EPYC).", "r²SCAN single point (10 atoms, 392 k-points): 35 s on 4 vCPUs (AMD EPYC).", "Together these used 9.8 vCPU-minutes."]}}